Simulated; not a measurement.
{"conductor": "TaN (rock salt)", "space_group": "Fm-3m (225)", "shape": "a free-standing (100) film", "atoms_in_the_bare_cut's_repeat": "TaN", "nominal_thickness_nm_at_r²SCAN's_lattice": 0.22, "series": ["The (100) films of TaN (rock salt)"], "about": "The ballistic conductance counts the channels that are open along the current, with the atoms at rest. It's the most that this perfect periodic structure could pass, with ideal contacts, and isn't a resistivity: a real line conducts far less once it's longer than a mean free path, and roughness can scatter its surface's states most.", "method": "Plane-wave PAW DFT in VASP, in r²SCAN, PBEsol and RPBE, at 450 eV, with the datasets N and Ta_pv, about 15 Å of vacuum and no dipole correction. The structure is r²SCAN's, and in PBEsol and RPBE it's scaled evenly to that method's own bulk volume, without being relaxed again. The self-consistent run, which gives the work function, has a Gaussian smearing of 0.06 eV, and k-points that span 60 Å or more. In its fixed potential we took the bands and their slopes at 351 k-points in r²SCAN, on a mesh that is 2 times as fine near the Fermi level. Our own script then continued each level linearly across its cell of that mesh, found the chemical potential at 300 K, and averaged the number of open channels over the electrons' energies. The bulk's values are calculated likewise, along the same direction. The nominal thickness is that of a layer that holds the conductor's atoms at the bulk's mean volume for an atom. The excess energy is at 0 K, over as much of the bulk crystal as its atoms make. 1 fΩ m² is 10⁻¹⁵ Ω m², and one quantum is 77.5 µS.", "structure_found_by": "It's a flat cut through the crystal. It keeps r²SCAN's bulk lattice along its plane, in the shortest repeat. PBEsol relaxed all its atoms, both as cut and from a shaken start with no symmetry. The shaken one ended no lower, to within 3 meV, so r²SCAN then relaxed the other. Longer repeats and other packings weren't searched, so it needn't be the lowest form, and a real film might reconstruct or break up. r²SCAN's relaxation has 0.1 eV of smearing, and k-points that span 40 Å or more. With those it also tried a start with parallel moments. The cell is 0.248 eV lower with moments, so it was relaxed again with them, and the other methods start from those. Each method's final run also started from larger moments, whose state is taken, with no further relaxation, if it's over 3 meV lower. Another magnetic order may be lower still.", "tests": "Our sums gave free electrons' exact conductance within 1% in one, two and three dimensions, but they can miscount at a node or a small gap, usually upwards, unless the mesh there is very fine. Several metals' bulk conductances are within about 1% of those that a second code, our DFT code, gave by another method, and CoSi's and CuAl2's within 3%. A finer mesh moved most tested bulks' by at most about 1%. In seven films, of Cu, Ru, Mo, NiAl, MoP, CoSi and NbAs, a cutoff of 600 eV, 5 Å more vacuum, denser k-points or a finer mesh for the bands moved r²SCAN's conductance by at most 1.1%, its excess energy by 0.4% and its work function by 0.03 eV (0.7%). ", "lab_check": "The conductance hasn't been checked against measurements. The work functions missed our check, on 24 clean faces of ten elements, in films of 1.5 nm or more, against Derry, Kern and Worth's recommended values (as arXiv:1902.07811 quotes them). On average r²SCAN's were 0.28 eV (5.9%) off, PBEsol's 0.20 eV (4.2%) and RPBE's 0.41 eV (8.7%), mostly too low, where our mark was 5%. Their changes between faces were 38 to 43% off, against a mark of 35%, though about 89% had the right sign.", "doubts": ["Some of these results are doubtful; see the notes after them."], "results": {"r²SCAN": {"ballistic_conductance_along": {"[011]": {"in_quanta_of_2e2_over_h_per_nm_of_width": 4.58, "per_area_of_the_cross_section_per_fOhm_m2": 1.61, "the_bulk's_per_fOhm_m2": 1.65, "over_the_bulk's": 0.98, "quanta_with_the_chemical_potential_shifted_by_eV": {"-0.2": 3.85, "-0.1": 4.25, "+0.1": 4.89, "+0.2": 5.18}, "percent_in_the_up_spin": 52, "conductivity_over_the_bulk's_if_all_states_had_one_lifetime": 0.76}, "[001]": {"in_quanta_of_2e2_over_h_per_nm_of_width": 4.66, "per_area_of_the_cross_section_per_fOhm_m2": 1.64, "the_bulk's_per_fOhm_m2": 1.49, "over_the_bulk's": 1.1, "quanta_with_the_chemical_potential_shifted_by_eV": {"-0.2": 3.88, "-0.1": 4.3, "+0.1": 4.98, "+0.2": 5.29}, "percent_in_the_up_spin": 53, "conductivity_over_the_bulk's_if_all_states_had_one_lifetime": 0.76}}, "density_of_states_at_the_chemical_potential_per_eV_and_atom_of_the_conductor": 0.596, "the_bulk's_density_of_states": 0.388, "work_function_eV": 3.98, "excess_energy_eV_per_atom": 0.959, "excess_energy_per_nominal_surface_J_m2": 1.59, "moments_in_the_atoms'_spheres_muB": {"least": -0.06, "most": 0.8, "sum": 0.74}}, "PBEsol": {"lengths_scaled_by": 0.9947, "ballistic_conductance_along": {"[011]": {"in_quanta_of_2e2_over_h_per_nm_of_width": 5.72, "per_area_of_the_cross_section_per_fOhm_m2": 2.03, "the_bulk's_per_fOhm_m2": 1.67, "over_the_bulk's": 1.22, "quanta_with_the_chemical_potential_shifted_by_eV": {"-0.2": 5.33, "-0.1": 5.53, "+0.1": 5.85, "+0.2": 5.99}, "percent_in_the_up_spin": 52, "conductivity_over_the_bulk's_if_all_states_had_one_lifetime": 0.82}, "[001]": {"in_quanta_of_2e2_over_h_per_nm_of_width": 5.73, "per_area_of_the_cross_section_per_fOhm_m2": 2.03, "the_bulk's_per_fOhm_m2": 1.5, "over_the_bulk's": 1.35, "quanta_with_the_chemical_potential_shifted_by_eV": {"-0.2": 5.23, "-0.1": 5.47, "+0.1": 5.9, "+0.2": 6.06}, "percent_in_the_up_spin": 52, "conductivity_over_the_bulk's_if_all_states_had_one_lifetime": 0.82}}, "density_of_states_at_the_chemical_potential_per_eV_and_atom_of_the_conductor": 0.832, "the_bulk's_density_of_states": 0.391, "work_function_eV": 4.5, "excess_energy_eV_per_atom": 1.166, "excess_energy_per_nominal_surface_J_m2": 1.95, "moments_in_the_atoms'_spheres_muB": {"least": -0.04, "most": 0.54, "sum": 0.5}}, "RPBE": {"lengths_scaled_by": 1.0086, "ballistic_conductance_along": {"[011]": {"in_quanta_of_2e2_over_h_per_nm_of_width": 4.54, "per_area_of_the_cross_section_per_fOhm_m2": 1.59, "the_bulk's_per_fOhm_m2": 1.62, "over_the_bulk's": 0.982, "quanta_with_the_chemical_potential_shifted_by_eV": {"-0.2": 4.07, "-0.1": 4.25, "+0.1": 4.87, "+0.2": 5.15}, "percent_in_the_up_spin": 52, "conductivity_over_the_bulk's_if_all_states_had_one_lifetime": 0.757}, "[001]": {"in_quanta_of_2e2_over_h_per_nm_of_width": 4.62, "per_area_of_the_cross_section_per_fOhm_m2": 1.61, "the_bulk's_per_fOhm_m2": 1.45, "over_the_bulk's": 1.11, "quanta_with_the_chemical_potential_shifted_by_eV": {"-0.2": 4.1, "-0.1": 4.31, "+0.1": 4.97, "+0.2": 5.27}, "percent_in_the_up_spin": 53, "conductivity_over_the_bulk's_if_all_states_had_one_lifetime": 0.757}}, "density_of_states_at_the_chemical_potential_per_eV_and_atom_of_the_conductor": 0.641, "the_bulk's_density_of_states": 0.413, "work_function_eV": 4.04, "excess_energy_eV_per_atom": 0.841, "excess_energy_per_nominal_surface_J_m2": 1.37, "moments_in_the_atoms'_spheres_muB": {"least": -0.07, "most": 0.79, "sum": 0.72}}, "PBEsol+SOC": {"no_result": "It's magnetic in PBEsol, and we added spin–orbit coupling only where there are no moments."}}, "agreement_on_the_conductance_per_area": {"[011]": {"range_across_methods_as_percent_of_their_mean": 25, "it_is": "within 3% of the bulk's in at least one method"}, "[001]": {"range_across_methods_as_percent_of_their_mean": 24, "it_is": "above the bulk's in every method"}}, "inside_the_film": {"about": "In r²SCAN. The shares of the conductance along [011] weigh each state by its projections on the atoms' spheres, which favour d orbitals.", "layers": 1, "percent_of_the_conductance_by_layer_from_the_top": [["TaN", 100.0]]}, "structure_in_r²SCAN": {"repeat_A": [[3.111, 0.0, 0.0], [0.0, 3.111, 0.0]], "currents'_directions": {"[011]": [1.0, 0.0, 0.0], "[001]": [0.707, 0.707, 0.0]}, "atoms_A": [["N", 1.556, 1.556, 7.5], ["Ta", 0.0, 0.0, 7.5]], "their_moments_muB": [-0.06, 0.78]}, "notes_on_the_results": {"doubts": ["In this crystal's thicker (100) films even the interior relaxes away from rock salt, by about 0.2 Å, to below the ideal crystal that is our reference. So on the whole the excess energy for each area keeps falling with thickness (in r²SCAN from 1.03 J/m² at 0.44 nm to −0.61 at 3.08 nm), and isn't a surface energy. Nor is the conductance over the bulk's only an effect of size.", "It has moments in r²SCAN, unlike the bulk in these runs. r²SCAN tends to overestimate a metal's moments, so they may be too large or spurious."]}, "run_times": ["r²SCAN relaxation of a bulk crystal, in VASP, 2 runs (2 atoms): 19 to 34 s each on 16 vCPUs (AMD EPYC, Intel Xeon).", "r²SCAN bands of a bulk crystal, in VASP (2 atoms): 285 s on 16 vCPUs (Intel Xeon).", "PBEsol relaxation of a bulk crystal, in VASP, 2 runs (2 atoms): 20 to 42 s each on 16 vCPUs (AMD EPYC, Intel Xeon).", "PBEsol bands of a bulk crystal, in VASP (2 atoms): 101 s on 16 vCPUs (Intel Xeon).", "RPBE relaxation of a bulk crystal, in VASP, 2 runs (2 atoms): 15 to 23 s each on 16 vCPUs (AMD EPYC).", "RPBE bands of a bulk crystal, in VASP (2 atoms): 81 s on 16 vCPUs (AMD EPYC).", "PBEsol bands with spin–orbit coupling of a bulk crystal, in VASP (2 atoms): 402 s on 16 vCPUs (Intel Xeon).", "PBEsol relaxation of a film, in VASP, 2 runs (2 atoms): 8 to 35 s each on 16 vCPUs (AMD EPYC).", "r²SCAN relaxation of a film, in VASP, 2 runs (2 atoms): 29 to 93 s each on 16 vCPUs (AMD EPYC, Intel Xeon).", "r²SCAN single point of a film, in VASP, 2 runs (2 atoms): 83 to 104 s each on 16 vCPUs (AMD EPYC, Intel Xeon).", "r²SCAN bands of a film, in VASP (2 atoms): 555 s on 16 vCPUs (AMD EPYC).", "r²SCAN single point of a bulk crystal, in VASP (2 atoms): 69 s on 16 vCPUs (AMD EPYC).", "PBEsol bands of a film, in VASP (2 atoms): 126 s on 16 vCPUs (Intel Xeon).", "PBEsol single point of a film, in VASP (2 atoms): 67 s on 16 vCPUs (AMD EPYC).", "PBEsol single point of a bulk crystal, in VASP (2 atoms): 17 s on 16 vCPUs (Intel Xeon).", "RPBE bands of a film, in VASP (2 atoms): 206 s on 16 vCPUs (AMD EPYC).", "RPBE single point of a film, in VASP (2 atoms): 48 s on 16 vCPUs (AMD EPYC).", "RPBE single point of a bulk crystal, in VASP (2 atoms): 24 s on 16 vCPUs (Intel Xeon)."]}